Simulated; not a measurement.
{"material": "Zr₂Ga on ZnO(10-10)", "family": "contacts to zinc oxide and gallium oxide", "design": {"semiconductor": "ZnO", "face": "(10-10)", "contact": "Zr2Ga"}, "name": "Zr₂Ga on ZnO(10-10)", "semiconductor": "ZnO", "semiconductor_face": "(10-10)", "contact": "Zr2Ga", "contact_structure": "relaxed from COD 1524521", "contact_space_group": "I4/mcm", "spin": "none, so any magnetic order is left out", "terminating_element": null, "segregated_element": null, "method": "Periodic cells of alternating semiconductor and contact, each with two interfaces and its own orientation of the contact, which takes the strain. The learned potential PET-MAD chose each cell's endings and arrangement. Our DFT code then relaxed all but the semiconductor's middle in r²SCAN (PAW, 480 eV). A barrier joins r²SCAN's Fermi level to the bulk's HSE06 band edges through the electrostatic potential in that middle, with spin–orbit coupling in the valence edge. It and the interface energy are means of the cell's two interfaces. The interface energy is against the bulk semiconductor and the strained contact, whose strain energy is the learned potential's, at the chemical potentials given, which are in the middle of any range that is left free, and against the pure element for any added atoms. That with no reservoir has each cell at the potentials that favour it least, of those that the two crystals allow. A relaxation has settled once its forces are under 0.12 eV/Å and the next step promises under 0.03 eV, or once they are under 0.35 eV/Å and two steps have gained under 0.03 eV.", "check_against_measurements": {"summary": "This method failed its comparison with measurements on such contacts. Against published electron barriers of 28 contacts on ZnO and β-Ga₂O₃, it was 0.57 eV off (root mean square), and 0.28 eV too low on average. The difference between two contacts was 0.75 eV off, which is worse than the 0.25 eV of predicting none, as it makes barriers vary with the metal far more than measured ones do. Compounds and interface energies are unchecked. That comparison came before the search was made to favour stoichiometric faces, and a rerun of most of its cases was still worse than predicting none. The calculated gaps of ZnO and β-Ga₂O₃ are only 2.50 and 4.19 eV, against a measured 3.35 (as quoted in Allen's thesis, University of Canterbury, 2008) and 4.88 (as quoted by Mock et al., Physical Review B 96, 245205, 2017), so hole barriers are probably too low. So these values are this method's, and aren't known to be a real contact's.", "properties": {}}, "notes": ["every interface is clean and at 0 K; the search lets the outer 3 to 4 Å of each crystal mix, which for a reactive metal can take up most or all of the contact, as that may be only 11 Å thick", "the search is short and can miss the lowest arrangement, and the barriers have no image lowering or band bending", "the k-mesh is shifted to leave out the zone's centre, so states at a band's very edge aren't sampled; a negative barrier means that the Fermi level lies in the band, and its size is rough", "VASP supplied the band edges' small steps from the k-mesh to the true extrema, and the spin–orbit shift", "in choosing the cells, any more or less O than a stoichiometric face has was priced at whichever end of the semiconductor's range of chemical potentials favours it least"], "caution": "Some of these results are doubtful; see the notes after them.", "electron_barrier_eV": -0.12, "hole_barrier_eV": 2.62, "hse06_band_gap_eV": 2.5, "interface_energy_J_per_m2": -3.11, "interface_energy_with_no_reservoir_J_per_m2": -1.47, "values_are": "means over the cells", "cells_without_a_result": 0, "barrier_standard_error_eV": 0.16, "barrier_standard_error_is": "from the 0.27 eV by which such a contact's cells usually scatter", "chemical_potentials_against_the_elements_eV": {"Zn": -1.64, "O": -1.64, "Zr": -0.4, "Ga": -0.81}, "cells": [{"contact_face": "(110)", "contact_strains_percent": [2.5, -3.8], "area_angstrom2": 50.8, "formula": "Ga8O48Zn46Zr24", "electron_barrier_eV": -0.02, "hole_barrier_eV": 2.52, "interface_energy_J_per_m2": -2.45, "rough_electron_barriers_at_the_semiconductors_upper_and_lower_faces_from_the_field_in_its_middle_eV": [0.16, -0.21], "k_mesh": [6, 4, 1], "largest_force_eV_per_angstrom": 0.088, "relaxation_settled": true, "thickest_mixed_layer_angstrom": 3.6, "contact_atoms": 32, "contact_atoms_over_3.6_angstrom_from_the_semiconductors": 10, "structure_from_the_learned_potential": {"lattice_angstrom": [[0.0, 5.226, 0.0], [-9.716, 0.0, 0.0], [0.19, 0.708, 34.862]], "species": ["Zr", "Zr", "O", "Zr", "Zr", "Zr", "Zr", "O", "O", "O", "Zr", "O", "Zr", "Zn", "Zn", "Zr", "Zn", "O", "Zn", "Zn", "O", "Zn", "Zn", "Zn", "O", "O", "O", "O", "O", "Zn", "Zn", "Zn", "Zn", "O", "Zn", "O", "Zn", "O", "Zn", "O", "Zn", "O", "Zn", "O", "Zn", "O", "Zn", "O", "Zn", "O", "Zn", "O", "Zn", "O", "Zn", "O", "Zn", "O", "Zn", "O", "Zn", "O", "Zn", "O", "Zn", "O", "Zn", "O", "Zn", "O", "Zn", "O", "Zn", "O", "Zn", "O", "Zn", "O", "Zn", "O", "Zn", "Zn", "Zn", "O", "O", "O", "O", "O", "Zn", "Zn", "O", "Zn", "Zn", "Zn", "O", "Zr", "Zn", "Zn", "O", "O", "Zr", "Zn", "O", "O", "O", "Zr", "Zr", "Zr", "Zr", "Zr", "Ga", "Ga", "Ga", "Ga", "Zr", "Zr", "Zr", "Zr", "Zr", "Zr", "Zr", "Zr", "Ga", "Ga", "Ga", "Ga"], "cartesian_positions_angstrom": [[-3.793, 2.671, -14.668], [-8.674, 5.167, -14.275], [-3.828, 1.178, -13.228], [-2.284, 5.022, -13.009], [-7.11, 2.646, -12.907], [-0.487, 2.632, -12.893], [-5.407, 5.155, -12.745], [-8.626, 1.178, -12.458], [-1.712, 1.386, -11.785], [-5.749, 1.685, -11.526], [-3.592, 2.37, -11.522], [-6.667, 4.098, -11.276], [-8.444, 5.142, -10.825], [-1.377, 3.894, -10.428], [-3.745, 4.872, -10.165], [-6.391, 2.625, -9.681], [-1.461, 1.072, -9.601], [-7.151, 0.764, -9.36], [-9.284, 2.72, -9.291], [-3.363, 2.67, -8.929], [-6.44, 3.22, -7.696], [-0.045, 5.273, -7.626], [-3.232, 0.085, -7.577], [-6.542, 5.243, -7.532], [-9.646, 3.291, -7.408], [-3.234, 3.347, -7.152], [-4.93, 0.629, -6.607], [-8.137, 0.619, -6.577], [-1.613, 0.655, -6.554], [-1.537, 2.631, -6.478], [-8.068, 2.59, -6.514], [-4.9, 2.6, -6.468], [-4.857, 0.02, -4.674], [-4.88, 3.266, -4.659], [-1.62, 0.013, -4.671], [-1.606, 3.265, -4.633], [-8.106, 0.012, -4.666], [-8.076, 3.253, -4.697], [-6.478, 2.62, -3.74], [-6.478, 0.64, -3.74], [-3.239, 2.62, -3.74], [-3.239, 0.64, -3.74], [0.0, 2.62, -3.74], [0.0, 0.64, -3.74], [-3.239, 0.008, -1.87], [-3.239, 3.253, -1.87], [0.0, 0.008, -1.87], [0.0, 3.253, -1.87], [-6.478, 0.008, -1.87], [-6.478, 3.253, -1.87], [-4.858, 2.62, -0.935], [-4.858, 0.64, -0.935], [-1.619, 2.62, -0.935], [-1.619, 0.64, -0.935], [-8.097, 2.62, -0.935], [-8.097, 0.64, -0.935], [-1.619, 0.008, 0.935], [-1.619, 3.253, 0.935], [-8.097, 0.008, 0.935], [-8.097, 3.253, 0.935], [-4.858, 0.008, 0.935], [-4.858, 3.253, 0.935], [-3.239, 2.62, 1.87], [-3.239, 0.64, 1.87], [0.0, 2.62, 1.87], [0.0, 0.64, 1.87], [-6.478, 2.62, 1.87], [-6.478, 0.64, 1.87], [0.0, 0.008, 3.74], [0.0, 3.253, 3.74], [-6.478, 0.008, 3.74], [-6.478, 3.253, 3.74], [-3.239, 0.008, 3.74], [-3.239, 3.253, 3.74], [-1.63, 2.643, 4.676], [-1.623, 0.655, 4.681], [-8.1, 2.637, 4.653], [-8.094, 0.658, 4.66], [-4.853, 2.594, 4.637], [-4.838, 0.609, 4.721], [-1.568, 5.224, 6.478], [-4.808, 5.157, 6.547], [-8.063, 5.275, 6.501], [-4.827, 3.179, 6.524], [-8.139, 3.294, 6.538], [-1.738, 3.25, 6.594], [-0.013, 0.764, 7.407], [-6.408, 0.603, 7.45], [-6.459, 2.634, 7.473], [-0.054, 2.755, 7.478], [-3.135, 0.554, 7.69], [-3.313, 2.633, 7.716], [-9.168, 0.399, 9.232], [-6.536, 5.046, 9.262], [-0.753, 3.864, 9.274], [-2.564, 4.956, 9.446], [-7.479, 2.709, 9.673], [-4.832, 3.135, 9.721], [-1.16, 1.088, 10.484], [-3.648, 0.626, 10.894], [-0.339, 2.942, 11.102], [-7.708, 0.86, 11.146], [-2.187, 3.774, 11.603], [-5.023, 2.945, 11.882], [-9.0, 4.402, 12.168], [-5.141, 0.814, 12.225], [-2.011, 0.459, 12.366], [-7.1, 3.358, 12.419], [-3.626, 3.272, 13.516], [-8.496, 0.617, 13.78], [-1.092, 2.029, 14.528], [-6.051, 4.61, 14.668], [-6.096, 1.995, 14.721], [-1.215, 4.586, 14.81], [-3.652, 0.703, 15.401], [-8.436, 3.286, 15.698], [-2.132, 3.251, 17.054], [-6.954, 0.684, 17.108], [-0.191, 0.698, 17.068], [-5.09, 3.296, 17.087], [-8.448, 3.299, 18.595], [-3.606, 0.656, 18.454], [-1.127, 4.595, 19.445], [-6.104, 1.99, 19.542], [-1.105, 1.974, 19.484], [-6.05, 4.644, 19.566]]}, "structure_relaxed_in_r2scan": {"lattice_angstrom": [[0.0, 5.226, 0.0], [-9.716, 0.0, 0.0], [0.225, 0.519, 34.831]], "species": ["Zr", "Zr", "O", "Zr", "Zr", "Zr", "Zr", "O", "O", "O", "Zr", "O", "Zr", "Zn", "Zn", "Zr", "Zn", "O", "Zn", "Zn", "O", "Zn", "Zn", "Zn", "O", "O", "O", "O", "O", "Zn", "Zn", "Zn", "Zn", "O", "Zn", "O", "Zn", "O", "Zn", "O", "Zn", "O", "Zn", "O", "Zn", "O", "Zn", "O", "Zn", "O", "Zn", "O", "Zn", "O", "Zn", "O", "Zn", "O", "Zn", "O", "Zn", "O", "Zn", "O", "Zn", "O", "Zn", "O", "Zn", "O", "Zn", "O", "Zn", "O", "Zn", "O", "Zn", "O", "Zn", "O", "Zn", "Zn", "Zn", "O", "O", "O", "O", "O", "Zn", "Zn", "O", "Zn", "Zn", "Zn", "O", "Zr", "Zn", "Zn", "O", "O", "Zr", "Zn", "O", "O", "O", "Zr", "Zr", "Zr", "Zr", "Zr", "Ga", "Ga", "Ga", "Ga", "Zr", "Zr", "Zr", "Zr", "Zr", "Zr", "Zr", "Zr", "Ga", "Ga", "Ga", "Ga"], "cartesian_positions_angstrom": [[-3.809, 2.675, -14.639], [-8.683, 5.177, -14.229], [-3.852, 1.17, -13.244], [-2.302, 5.052, -12.938], [-7.106, 2.64, -12.933], [-0.501, 2.614, -12.887], [-5.44, 5.162, -12.77], [-8.64, 1.186, -12.433], [-1.755, 1.437, -11.689], [-5.776, 1.675, -11.526], [-3.65, 2.459, -11.56], [-6.598, 4.044, -11.266], [-8.428, 5.007, -10.861], [-1.371, 3.878, -10.388], [-3.72, 4.904, -10.14], [-6.398, 2.571, -9.654], [-1.45, 1.147, -9.621], [-7.163, 0.74, -9.347], [-9.261, 2.773, -9.245], [-3.372, 2.697, -8.936], [-6.426, 3.215, -7.654], [-0.055, 5.286, -7.649], [-3.226, 0.098, -7.596], [-6.547, 5.235, -7.546], [-9.642, 3.324, -7.357], [-3.223, 3.36, -7.142], [-4.928, 0.631, -6.609], [-8.142, 0.63, -6.582], [-1.617, 0.67, -6.549], [-1.533, 2.643, -6.474], [-8.053, 2.598, -6.518], [-4.883, 2.606, -6.476], [-4.856, 0.02, -4.694], [-4.879, 3.266, -4.652], [-1.619, 0.015, -4.688], [-1.607, 3.271, -4.613], [-8.109, 0.015, -4.687], [-8.074, 3.256, -4.685], [-6.478, 2.62, -3.74], [-6.478, 0.64, -3.74], [-3.239, 2.62, -3.74], [-3.239, 0.64, -3.74], [0.0, 2.62, -3.74], [0.0, 0.64, -3.74], [-3.239, 0.008, -1.87], [-3.239, 3.253, -1.87], [0.0, 0.008, -1.87], [0.0, 3.253, -1.87], [-6.478, 0.008, -1.87], [-6.478, 3.253, -1.87], [-4.858, 2.62, -0.935], [-4.858, 0.64, -0.935], [-1.619, 2.62, -0.935], [-1.619, 0.64, -0.935], [-8.097, 2.62, -0.935], [-8.097, 0.64, -0.935], [-1.619, 0.008, 0.935], [-1.619, 3.253, 0.935], [-8.097, 0.008, 0.935], [-8.097, 3.253, 0.935], [-4.858, 0.008, 0.935], [-4.858, 3.253, 0.935], [-3.239, 2.62, 1.87], [-3.239, 0.64, 1.87], [0.0, 2.62, 1.87], [0.0, 0.64, 1.87], [-6.478, 2.62, 1.87], [-6.478, 0.64, 1.87], [0.0, 0.008, 3.74], [0.0, 3.253, 3.74], [-6.478, 0.008, 3.74], [-6.478, 3.253, 3.74], [-3.239, 0.008, 3.74], [-3.239, 3.253, 3.74], [-1.625, 2.634, 4.75], [-1.631, 0.638, 4.703], [-8.1, 2.63, 4.642], [-8.088, 0.666, 4.604], [-4.854, 2.635, 4.673], [-4.841, 0.652, 4.684], [-1.559, 5.203, 6.555], [-4.778, 5.269, 6.537], [-7.985, 5.284, 6.451], [-4.792, 3.299, 6.525], [-8.031, 3.318, 6.458], [-1.633, 3.227, 6.659], [0.078, 0.736, 7.306], [-6.393, 0.731, 7.397], [-6.432, 2.739, 7.501], [0.126, 2.712, 7.589], [-3.165, 0.684, 7.668], [-3.296, 2.801, 7.763], [-9.228, -0.009, 9.024], [-6.149, 5.539, 9.306], [-1.387, 4.298, 9.28], [-2.98, 5.482, 9.634], [-7.794, 3.115, 9.552], [-5.068, 3.266, 9.73], [-1.366, 1.309, 10.562], [-3.58, 1.267, 11.689], [-0.606, 3.148, 10.773], [-7.964, 0.889, 11.015], [-2.506, 3.914, 11.597], [-5.37, 3.471, 11.865], [-9.447, 4.476, 12.23], [-5.319, 0.33, 12.192], [-1.762, 0.381, 12.474], [-7.461, 3.22, 12.457], [-3.655, 3.01, 13.25], [-8.477, 0.459, 13.823], [-1.118, 1.909, 14.605], [-6.065, 4.405, 14.728], [-6.046, 1.798, 14.614], [-1.221, 4.415, 14.936], [-3.635, 0.463, 15.452], [-8.424, 3.126, 15.716], [-2.084, 3.049, 17.152], [-6.923, 0.509, 17.095], [-0.171, 0.551, 17.118], [-5.092, 3.115, 17.074], [-8.437, 3.138, 18.6], [-3.59, 0.449, 18.449], [-1.126, 4.43, 19.481], [-6.086, 1.808, 19.528], [-1.079, 1.794, 19.543], [-6.022, 4.46, 19.53]]}}, {"contact_face": "(100)", "contact_strains_percent": [-3.4, -3.8], "area_angstrom2": 33.8, "formula": "Ga6O30Zn27Zr19", "electron_barrier_eV": 0.08, "hole_barrier_eV": 2.42, "interface_energy_J_per_m2": -3.27, "rough_electron_barriers_at_the_semiconductors_upper_and_lower_faces_from_the_field_in_its_middle_eV": [-0.07, 0.24], "depth_of_the_deepest_atom_whose_bonding_differs_from_the_bulks_angstrom": 5.6, "k_mesh": [6, 4, 1], "largest_force_eV_per_angstrom": 0.068, "relaxation_settled": true, "thickest_mixed_layer_angstrom": 2.9, "contact_atoms": 25, "contact_atoms_over_3.6_angstrom_from_the_semiconductors": 10, "structure_from_the_learned_potential": {"lattice_angstrom": [[0.0, 5.226, 0.0], [-6.478, 0.0, 0.0], [2.001, 0.644, 35.798]], "species": ["Ga", "Ga", "Zr", "Zr", "Zr", "Zr", "O", "O", "O", "O", "Zr", "Zn", "Zn", "Zn", "Zn", "O", "O", "O", "O", "Zn", "Zn", "Zn", "O", "Zn", "O", "Zn", "O", "Zn", "O", "Zn", "O", "Zn", "O", "Zn", "O", "Zn", "O", "Zn", "O", "Zn", "O", "Zn", "O", "Zn", "O", "Zn", "O", "Zn", "O", "Zn", "O", "Zn", "O", "Zn", "Zn", "Zn", "O", "Zn", "O", "Zr", "O", "O", "Zr", "Zn", "O", "Zr", "O", "Zr", "Zr", "Zr", "Ga", "Ga", "Zr", "Zr", "Zr", "Zr", "Ga", "Ga", "Zr", "Zr", "Zr", "Zr"], "cartesian_positions_angstrom": [[-4.758, 4.361, -14.446], [-4.836, 1.77, -14.431], [-2.51, 0.449, -13.439], [-0.581, 3.08, -13.254], [-5.81, 0.389, -11.957], [-3.712, 3.019, -11.944], [-1.189, 1.479, -11.932], [-1.923, 4.203, -11.889], [-5.629, 3.626, -11.559], [-3.809, 0.915, -11.554], [-2.159, 0.444, -10.368], [-0.258, 2.106, -9.113], [-3.009, 2.827, -9.081], [-3.24, 0.17, -7.654], [-0.042, 5.216, -7.593], [-6.464, 3.245, -7.548], [-3.237, 3.371, -7.256], [-4.897, 0.636, -6.618], [-1.591, 0.661, -6.517], [-4.874, 2.617, -6.513], [-1.595, 2.63, -6.462], [-4.858, 0.023, -4.703], [-4.866, 3.259, -4.671], [-1.62, 0.018, -4.66], [-1.61, 3.268, -4.636], [0.0, 2.62, -3.74], [0.0, 0.64, -3.74], [-3.239, 2.62, -3.74], [-3.239, 0.64, -3.74], [-3.239, 0.008, -1.87], [-3.239, 3.253, -1.87], [0.0, 0.008, -1.87], [0.0, 3.253, -1.87], [-4.858, 2.62, -0.935], [-4.858, 0.64, -0.935], [-1.619, 2.62, -0.935], [-1.619, 0.64, -0.935], [-1.619, 0.008, 0.935], [-1.619, 3.253, 0.935], [-4.858, 0.008, 0.935], [-4.858, 3.253, 0.935], [-3.239, 2.62, 1.87], [-3.239, 0.64, 1.87], [0.0, 2.62, 1.87], [0.0, 0.64, 1.87], [0.0, 0.008, 3.74], [0.0, 3.253, 3.74], [-3.239, 0.008, 3.74], [-3.239, 3.253, 3.74], [-1.617, 2.713, 4.734], [-1.626, 0.678, 4.579], [-4.873, 2.605, 4.706], [-4.858, 0.639, 4.717], [-4.92, 4.789, 6.39], [-1.347, 0.75, 6.492], [-0.245, 3.078, 6.875], [-3.141, 0.119, 7.197], [-5.979, 1.061, 8.349], [-1.354, 3.273, 8.719], [-2.83, 4.628, 8.967], [-4.288, 3.602, 9.956], [-1.318, 0.279, 10.044], [-6.422, 3.772, 10.104], [-4.608, 1.388, 10.468], [-1.698, 3.198, 11.494], [-1.676, 1.15, 11.862], [-5.855, 4.811, 11.91], [-3.838, 3.674, 12.093], [-5.073, 1.097, 13.318], [-0.484, 3.634, 13.37], [-2.774, 5.005, 14.323], [-2.807, 2.356, 14.42], [-0.547, 1.069, 15.507], [-5.025, 3.672, 15.541], [-1.807, 3.675, 16.766], [-3.748, 1.062, 16.784], [-6.031, 4.984, 17.882], [-6.017, 2.369, 17.889], [-3.756, 3.694, 18.984], [-1.802, 1.079, 19.012], [-5.02, 1.026, 20.237], [-0.53, 3.658, 20.261]]}, "structure_relaxed_in_r2scan": {"lattice_angstrom": [[0.0, 5.226, 0.0], [-6.478, 0.0, 0.0], [1.867, 0.787, 35.882]], "species": ["Ga", "Ga", "Zr", "Zr", "Zr", "Zr", "O", "O", "O", "O", "Zr", "Zn", "Zn", "Zn", "Zn", "O", "O", "O", "O", "Zn", "Zn", "Zn", "O", "Zn", "O", "Zn", "O", "Zn", "O", "Zn", "O", "Zn", "O", "Zn", "O", "Zn", "O", "Zn", "O", "Zn", "O", "Zn", "O", "Zn", "O", "Zn", "O", "Zn", "O", "Zn", "O", "Zn", "O", "Zn", "Zn", "Zn", "O", "Zn", "O", "Zr", "O", "O", "Zr", "Zn", "O", "Zr", "O", "Zr", "Zr", "Zr", "Ga", "Ga", "Zr", "Zr", "Zr", "Zr", "Ga", "Ga", "Zr", "Zr", "Zr", "Zr"], "cartesian_positions_angstrom": [[-4.588, 4.192, -14.573], [-4.684, 1.613, -14.558], [-2.332, 0.302, -13.518], [-0.442, 2.919, -13.363], [-5.63, 0.229, -12.25], [-3.604, 2.872, -12.136], [-0.972, 1.239, -11.961], [-1.837, 4.02, -11.992], [-5.5, 3.507, -11.628], [-3.656, 0.789, -11.64], [-2.063, 0.241, -10.409], [-0.432, 2.126, -9.025], [-3.016, 2.586, -9.066], [-3.266, 0.195, -7.708], [-0.074, 5.268, -7.549], [-6.516, 3.3, -7.52], [-3.275, 3.417, -7.344], [-4.912, 0.672, -6.613], [-1.641, 0.7, -6.513], [-4.898, 2.657, -6.538], [-1.663, 2.676, -6.463], [-4.855, 0.033, -4.722], [-4.866, 3.269, -4.673], [-1.623, 0.035, -4.674], [-1.616, 3.284, -4.631], [0.0, 2.62, -3.74], [0.0, 0.64, -3.74], [-3.239, 2.62, -3.74], [-3.239, 0.64, -3.74], [-3.239, 0.008, -1.87], [-3.239, 3.253, -1.87], [0.0, 0.008, -1.87], [0.0, 3.253, -1.87], [-4.858, 2.62, -0.935], [-4.858, 0.64, -0.935], [-1.619, 2.62, -0.935], [-1.619, 0.64, -0.935], [-1.619, 0.008, 0.935], [-1.619, 3.253, 0.935], [-4.858, 0.008, 0.935], [-4.858, 3.253, 0.935], [-3.239, 2.62, 1.87], [-3.239, 0.64, 1.87], [0.0, 2.62, 1.87], [0.0, 0.64, 1.87], [0.0, 0.008, 3.74], [0.0, 3.253, 3.74], [-3.239, 0.008, 3.74], [-3.239, 3.253, 3.74], [-1.63, 2.738, 4.777], [-1.624, 0.7, 4.556], [-4.876, 2.604, 4.695], [-4.857, 0.629, 4.729], [-4.934, 4.821, 6.418], [-1.352, 0.764, 6.48], [-0.35, 3.16, 6.867], [-3.152, 0.178, 7.238], [-6.002, 1.056, 8.314], [-1.37, 3.256, 8.697], [-2.862, 4.604, 8.97], [-4.335, 3.623, 10.001], [-1.342, 0.259, 10.015], [-6.455, 3.778, 10.11], [-4.689, 1.378, 10.478], [-1.684, 3.155, 11.477], [-1.644, 1.108, 11.897], [-5.946, 4.839, 11.903], [-3.82, 3.652, 12.113], [-5.063, 1.089, 13.29], [-0.474, 3.591, 13.365], [-2.733, 4.978, 14.319], [-2.787, 2.326, 14.408], [-0.5, 1.06, 15.512], [-5.007, 3.664, 15.519], [-1.77, 3.641, 16.747], [-3.707, 1.016, 16.758], [-6.009, 4.958, 17.859], [-5.966, 2.343, 17.861], [-3.716, 3.685, 18.934], [-1.778, 1.069, 18.958], [-5.014, 0.99, 20.203], [-0.471, 3.611, 20.208]]}}, {"contact_face": "(110)", "contact_strains_percent": [3.1, -4.4], "area_angstrom2": 50.8, "formula": "Ga8O47Zn41Zr24", "electron_barrier_eV": -0.42, "hole_barrier_eV": 2.92, "interface_energy_J_per_m2": -3.6, "rough_electron_barriers_at_the_semiconductors_upper_and_lower_faces_from_the_field_in_its_middle_eV": [-0.72, -0.12], "k_mesh": [6, 4, 1], "largest_force_eV_per_angstrom": 0.126, "relaxation_settled": true, "thickest_mixed_layer_angstrom": 1.6, "contact_atoms": 32, "contact_atoms_over_3.6_angstrom_from_the_semiconductors": 12, "structure_from_the_learned_potential": {"lattice_angstrom": [[0.0, 5.226, 0.0], [-9.716, 0.0, 0.0], [2.825, 2.419, 33.298]], "species": ["Zr", "Zr", "Zr", "Zr", "Zr", "O", "Zr", "O", "O", "O", "Zr", "O", "Zr", "Zn", "Zn", "Zn", "O", "Zn", "O", "O", "Zn", "O", "O", "O", "Zn", "Zn", "Zn", "Zn", "O", "Zn", "O", "Zn", "O", "Zn", "O", "Zn", "O", "Zn", "O", "Zn", "O", "Zn", "O", "Zn", "O", "Zn", "O", "Zn", "O", "Zn", "O", "Zn", "O", "Zn", "O", "Zn", "O", "Zn", "O", "Zn", "O", "Zn", "O", "Zn", "O", "Zn", "O", "Zn", "O", "Zn", "O", "Zn", "O", "Zn", "O", "O", "Zn", "Zn", "O", "Zn", "O", "Zn", "Zn", "O", "O", "Zn", "O", "O", "Zn", "Zn", "Zn", "Zr", "O", "Zr", "O", "O", "O", "O", "Zr", "Zr", "Zr", "Zr", "Zr", "Zr", "Ga", "Ga", "Ga", "Ga", "Zr", "Zr", "Zr", "Zr", "Zr", "Zr", "Zr", "Zr", "Ga", "Ga", "Ga", "Ga"], "cartesian_positions_angstrom": [[-6.285, 0.411, -13.219], [-1.528, 3.02, -12.842], [-7.785, 3.114, -11.836], [-9.548, 0.396, -11.656], [-4.926, 2.927, -11.691], [-5.072, 0.626, -11.373], [-3.014, 0.433, -11.246], [-1.318, 1.731, -11.032], [-1.384, 4.312, -10.96], [-8.542, 1.756, -10.251], [-6.78, 0.526, -10.25], [-8.541, 4.388, -10.186], [-0.345, 3.048, -9.696], [-3.556, 2.411, -9.198], [-5.983, 3.195, -9.171], [-3.259, 0.077, -7.847], [-0.075, 3.221, -7.641], [-6.361, 0.077, -7.52], [-3.252, 3.314, -7.455], [-6.477, 3.283, -7.288], [0.001, 5.108, -7.085], [-1.662, 0.608, -6.582], [-8.072, 0.621, -6.547], [-4.766, 0.649, -6.544], [-8.099, 2.584, -6.547], [-1.72, 2.57, -6.529], [-4.824, 2.608, -6.46], [-4.847, 0.013, -4.68], [-4.854, 3.264, -4.631], [-1.646, 0.002, -4.644], [-1.606, 3.245, -4.714], [-8.08, -0.009, -4.61], [-8.123, 3.243, -4.709], [-6.478, 2.62, -3.74], [-6.478, 0.64, -3.74], [-3.239, 2.62, -3.74], [-3.239, 0.64, -3.74], [0.0, 2.62, -3.74], [0.0, 0.64, -3.74], [-3.239, 0.008, -1.87], [-3.239, 3.253, -1.87], [0.0, 0.008, -1.87], [0.0, 3.253, -1.87], [-6.478, 0.008, -1.87], [-6.478, 3.253, -1.87], [-4.858, 2.62, -0.935], [-4.858, 0.64, -0.935], [-1.619, 2.62, -0.935], [-1.619, 0.64, -0.935], [-8.097, 2.62, -0.935], [-8.097, 0.64, -0.935], [-1.619, 0.008, 0.935], [-1.619, 3.253, 0.935], [-8.097, 0.008, 0.935], [-8.097, 3.253, 0.935], [-4.858, 0.008, 0.935], [-4.858, 3.253, 0.935], [-3.239, 2.62, 1.87], [-3.239, 0.64, 1.87], [0.0, 2.62, 1.87], [0.0, 0.64, 1.87], [-6.478, 2.62, 1.87], [-6.478, 0.64, 1.87], [0.0, 0.008, 3.74], [0.0, 3.253, 3.74], [-6.478, 0.008, 3.74], [-6.478, 3.253, 3.74], [-3.239, 0.008, 3.74], [-3.239, 3.253, 3.74], [-1.62, 2.602, 4.63], [-1.595, 0.616, 4.784], [-8.09, 2.598, 4.612], [-8.117, 0.618, 4.744], [-4.866, 2.594, 4.574], [-4.849, 0.638, 4.642], [-4.938, 3.292, 6.388], [-4.859, 0.023, 6.498], [-8.062, 5.205, 6.601], [-8.179, 3.238, 6.513], [-1.601, 5.189, 6.651], [-1.576, 3.217, 6.587], [-3.335, 2.62, 7.248], [0.004, 2.393, 7.27], [-6.454, 0.712, 7.397], [-3.224, 0.681, 7.464], [-6.514, 2.721, 7.424], [-9.624, 0.552, 7.932], [-3.763, 3.521, 8.93], [-3.753, 0.234, 9.343], [-6.227, 1.215, 9.414], [-6.008, 3.912, 9.526], [-9.364, 0.212, 10.047], [-1.173, 4.079, 10.482], [-2.968, 2.714, 10.531], [-1.196, 1.481, 10.644], [-8.375, 4.12, 11.383], [-8.454, 1.468, 11.454], [-4.702, 2.546, 11.729], [-4.882, 0.3, 11.955], [-6.779, 2.752, 11.984], [-0.225, 2.843, 12.027], [-1.993, 0.083, 12.17], [-8.304, 0.184, 13.253], [-3.537, 2.816, 13.566], [-5.986, 4.163, 14.334], [-1.003, 1.484, 14.387], [-3.543, 0.204, 14.504], [-8.342, 2.802, 14.472], [-5.973, 1.513, 15.354], [-1.03, 4.118, 15.298], [-7.578, 4.222, 16.822], [-2.612, 1.629, 16.828], [-4.376, 4.018, 16.829], [-9.146, 1.421, 16.856], [-5.972, 1.514, 18.367], [-1.021, 4.13, 18.302], [-8.384, 2.832, 19.233], [-3.45, 0.214, 19.114], [-5.996, 4.144, 19.257], [-0.975, 1.494, 19.345]]}, "structure_relaxed_in_r2scan": {"lattice_angstrom": [[0.0, 5.226, 0.0], [-9.716, 0.0, 0.0], [2.862, 2.434, 33.265]], "species": ["Zr", "Zr", "Zr", "Zr", "Zr", "O", "Zr", "O", "O", "O", "Zr", "O", "Zr", "Zn", "Zn", "Zn", "O", "Zn", "O", "O", "Zn", "O", "O", "O", "Zn", "Zn", "Zn", "Zn", "O", "Zn", "O", "Zn", "O", "Zn", "O", "Zn", "O", "Zn", "O", "Zn", "O", "Zn", "O", "Zn", "O", "Zn", "O", "Zn", "O", "Zn", "O", "Zn", "O", "Zn", "O", "Zn", "O", "Zn", "O", "Zn", "O", "Zn", "O", "Zn", "O", "Zn", "O", "Zn", "O", "Zn", "O", "Zn", "O", "Zn", "O", "O", "Zn", "Zn", "O", "Zn", "O", "Zn", "Zn", "O", "O", "Zn", "O", "O", "Zn", "Zn", "Zn", "Zr", "O", "Zr", "O", "O", "O", "O", "Zr", "Zr", "Zr", "Zr", "Zr", "Zr", "Ga", "Ga", "Ga", "Ga", "Zr", "Zr", "Zr", "Zr", "Zr", "Zr", "Zr", "Zr", "Ga", "Ga", "Ga", "Ga"], "cartesian_positions_angstrom": [[-6.305, 0.394, -13.205], [-1.519, 3.017, -12.924], [-7.828, 3.151, -11.805], [-9.611, 0.342, -11.714], [-5.018, 2.862, -11.678], [-5.107, 0.619, -11.359], [-3.054, 0.474, -11.505], [-1.368, 1.738, -11.137], [-1.508, 4.335, -10.989], [-8.637, 1.737, -10.294], [-6.866, 0.52, -10.273], [-8.648, 4.426, -10.122], [-0.43, 3.047, -9.779], [-3.616, 2.307, -9.182], [-6.041, 3.155, -9.153], [-3.249, 0.083, -7.801], [-0.087, 3.218, -7.695], [-6.347, 0.149, -7.545], [-3.236, 3.329, -7.478], [-6.478, 3.354, -7.273], [0.03, 5.096, -7.156], [-1.614, 0.612, -6.579], [-8.081, 0.65, -6.541], [-4.749, 0.682, -6.519], [-8.106, 2.61, -6.576], [-1.704, 2.575, -6.557], [-4.818, 2.651, -6.473], [-4.848, 0.017, -4.692], [-4.853, 3.272, -4.618], [-1.645, 0.005, -4.668], [-1.608, 3.243, -4.715], [-8.078, 0.001, -4.639], [-8.124, 3.249, -4.705], [-6.478, 2.62, -3.74], [-6.478, 0.64, -3.74], [-3.239, 2.62, -3.74], [-3.239, 0.64, -3.74], [0.0, 2.62, -3.74], [0.0, 0.64, -3.74], [-3.239, 0.008, -1.87], [-3.239, 3.253, -1.87], [0.0, 0.008, -1.87], [0.0, 3.253, -1.87], [-6.478, 0.008, -1.87], [-6.478, 3.253, -1.87], [-4.858, 2.62, -0.935], [-4.858, 0.64, -0.935], [-1.619, 2.62, -0.935], [-1.619, 0.64, -0.935], [-8.097, 2.62, -0.935], [-8.097, 0.64, -0.935], [-1.619, 0.008, 0.935], [-1.619, 3.253, 0.935], [-8.097, 0.008, 0.935], [-8.097, 3.253, 0.935], [-4.858, 0.008, 0.935], [-4.858, 3.253, 0.935], [-3.239, 2.62, 1.87], [-3.239, 0.64, 1.87], [0.0, 2.62, 1.87], [0.0, 0.64, 1.87], [-6.478, 2.62, 1.87], [-6.478, 0.64, 1.87], [0.0, 0.008, 3.74], [0.0, 3.253, 3.74], [-6.478, 0.008, 3.74], [-6.478, 3.253, 3.74], [-3.239, 0.008, 3.74], [-3.239, 3.253, 3.74], [-1.619, 2.605, 4.643], [-1.595, 0.619, 4.778], [-8.094, 2.601, 4.632], [-8.113, 0.618, 4.75], [-4.866, 2.591, 4.579], [-4.852, 0.634, 4.645], [-4.953, 3.275, 6.402], [-4.851, 0.01, 6.499], [-8.095, 5.199, 6.622], [-8.19, 3.23, 6.547], [-1.576, 5.205, 6.664], [-1.592, 3.234, 6.586], [-3.335, 2.618, 7.256], [-0.027, 2.395, 7.299], [-6.458, 0.668, 7.418], [-3.223, 0.673, 7.471], [-6.526, 2.64, 7.391], [-9.603, 0.559, 7.964], [-3.809, 3.498, 8.943], [-3.657, 0.215, 9.357], [-6.139, 1.094, 9.434], [-5.882, 3.801, 9.489], [-9.328, 0.187, 10.104], [-1.135, 4.043, 10.406], [-2.888, 2.709, 10.521], [-1.161, 1.476, 10.638], [-8.302, 4.09, 11.341], [-8.41, 1.494, 11.419], [-4.672, 2.655, 11.675], [-4.848, 0.312, 11.934], [-6.731, 2.738, 12.014], [-0.188, 2.874, 12.052], [-1.954, 0.055, 12.131], [-8.327, 0.195, 13.25], [-3.536, 2.815, 13.512], [-5.973, 4.17, 14.335], [-1.01, 1.515, 14.375], [-3.522, 0.203, 14.47], [-8.347, 2.815, 14.482], [-5.937, 1.53, 15.298], [-1.041, 4.14, 15.31], [-7.538, 4.254, 16.799], [-2.647, 1.648, 16.789], [-4.34, 4.012, 16.795], [-9.169, 1.406, 16.822], [-5.923, 1.516, 18.302], [-1.023, 4.129, 18.295], [-8.356, 2.83, 19.144], [-3.45, 0.221, 19.089], [-5.964, 4.141, 19.224], [-1.001, 1.5, 19.299]]}}], "notes_on_the_results": {"notes": ["in cells 1, 2 and 3 one or more of the contact's atoms have at least four O neighbours, as in their oxide, which the mixed layer's thickness can miss; the barrier is that of this reacted interface", "in cells 2 and 3 the two interfaces together hold much more O than the semiconductor's formula gives, as the search could add and remove atoms; a real contact with less O to draw on could have another barrier", "at electron barriers under 0.37 eV the Fermi level is inside r²SCAN's own conduction band, whose electrons may hold the barrier up", "in all of its cells the two crystals have mixed, so the interface isn't abrupt: the barrier there is that of the mixed layer found, and not of the contact's own crystal and face, and the interface energy includes the heat of that reaction, as far as this thin cell and short search let it go", "the search could add or remove atoms at the chemical potentials given, as if from a reservoir, and the interface energy includes what that gained; had the two crystals been their only source, with pure elements left over, the same cells would give −1.47 J/m², or less if those elements reacted in turn"]}, "run_times": ["structure search with the learned potential PET-MAD, 4 runs (82 to 135 atoms): 548 to 765 s each on 16 vCPUs (AMD EPYC).", "r²SCAN relaxation in our DFT code, 3 runs (82 to 126 atoms): 263 to 441 s each on 16 vCPUs (AMD EPYC, Intel Xeon).", "r²SCAN single point in our DFT code (126 atoms): 474 s on 16 vCPUs (AMD EPYC).", "r²SCAN single point in our DFT code, 2 runs (82 to 120 atoms): 121 to 173 s each on 16 vCPUs (AMD EPYC, Intel Xeon)."]}